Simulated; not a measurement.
{"formula": "Fe2Pd3Pt", "space_group": "Cmmm", "property": "magnetic moments under pressure", "method": {"name": "r²SCAN, from cells of slightly less and more volume with the shape and atoms relaxed, at 0 K", "program": "dft", "known_error": "In our tests of r²SCAN on three strongly magnetic metals, the net moment's fall with pressure was within 12% of the measured one in two of them, but three times too small in YFe₂, and in 29 crystals whose d ln m/d ln V was 1 or more, another meta-GGA found no magnetic order in half, and typically differed by a factor of two in the rest."}, "notes": ["The values leave out spin–orbit coupling.", "The remaining notes are on the crystal's structure and ground state.", "r²SCAN puts the magnetic metals Cr, Fe and Co too low in energy beside many of their compounds, so one that has been made can seem unstable, most of all where that element is among its competing phases.", "r²SCAN can give a metal moments that are too large, or that the real one lacks, and can choose the wrong order."], "structure": {"cell": {"a": 3.859, "b": 11.498, "c": 3.851}, "sites": [["Fe", "4i", 0, 0.3339, 0], ["Pd", "2c", 0.5, 0, 0.5], ["Pd", "4j", 0, 0.1697, 0.5], ["Pt", "2a", 0, 0, 0]], "relaxed_in": "r²SCAN", "starting_structure": "a calculated one from the Alexandria database"}, "values": {"log_moment_slope_with_log_volume": 0.35, "hydrostatic_bulk_modulus_GPa": 192}, "ground_state": {"method": "r²SCAN", "program": "dft", "energy_above_hull_meV_per_atom": 37, "magnetic_order": "ferromagnetic"}, "notes_on_the_results": {"notes": ["With 2% less and more volume (steps of 0.02 in ln V), and the shape and atoms relaxed, in the same magnetic order, the pressure changes by +4.03 and −3.65 GPa, which is a bulk modulus of 192 GPa. Each 1% of volume changes a by 0.37%, b by 0.33% and c by 0.30%.", "The integral of the spin density's size, which is 1.45 μB per atom, changes by −0.76% when squeezed and by +0.66% when stretched, so d ln m/d ln V is 0.35. The net moment changes by −0.060 and +0.050 μB per formula unit."]}, "run_times": {"this_property": ["r²SCAN relaxation in a fixed cell, 6 runs (6 atoms, 972 k-points, spin-polarised): from 17 s to 27 s (both of those: 3 steps) on 16 vCPUs (Intel Xeon), summing to 2.1 min."]}}